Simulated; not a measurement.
{"formula": "RbBa2CrBr8", "space_group": "P2/m", "property": "refractive index and optical absorption", "method": {"name": "r²SCAN+U+rVV10 by independent particles, moved to HSE06's gap, without excitons, local fields, phonons or spin–orbit coupling", "program": "dft", "known_error": "We have no test on magnets, and in our tests on 54 other crystals with direct gaps over 1.2 eV, it missed the refractive index measured below the gap by 3% on average."}, "notes": ["In a magnet one shift for all transitions is crude, and those within an ion's own shell, which colour many such crystals, are missing.", "The onsets share the error of HSE06's gap. In our tests on 44 magnetic insulators of 3d metals, HSE06 missed the measured gap, mostly an edge of absorption, by 0.7 eV on average, and was usually too wide.", "The remaining notes are on the crystal's structure and ground state.", "In our tests on five chlorides and bromides, the gap in r²SCAN with a U was up to 1.5 eV too narrow.", "r²SCAN+U+rVV10 can choose the wrong magnetic order, or give one to a crystal that really has none."], "structure": {"cell": {"a": 7.246, "b": 6.939, "c": 9.085, "beta": 113.18}, "sites": [["Rb", "1a", 0, 0, 0], ["Ba", "2n", 0.4461, 0.5, 0.7232], ["Cr", "1g", 0.5, 0, 0.5], ["Br", "2m", 0.4505, 0, 0.7637], ["Br", "2n", 0.2036, 0.5, 0.9382], ["Br", "4o", 0.2299, 0.2487, 0.3866]], "relaxed_in": "r²SCAN+U+rVV10 (U = 1 eV on Cr)", "starting_structure": "a calculated one from the Alexandria database"}, "values": {"refractive_index_at_long_wavelengths": 1.85, "electronic_permittivity": 3.43, "refractive_index_at_589_nm": 1.91, "refractive_index_at_589_nm_by_polarisation": {"at 8° from a": 1.9, "along b": 1.92, "nearly perpendicular to the ab plane": 1.93}, "birefringence_at_long_wavelengths": 0.031, "birefringence_at_589_nm": 0.035, "abbe_number": 16, "onset_of_direct_absorption_at_1_per_μm_eV": 3.21, "onset_above_band_gap_eV": 0.18, "onset_of_direct_absorption_at_10_per_μm_eV": 3.64, "direct_absorption_at_589_nm_per_μm": 0, "efficiency_of_an_ideal_solar_cell_0.5_μm_thick_by_direct_absorption_percent": 2.9}, "ground_state": {"method": "r²SCAN+U+rVV10", "program": "dft", "energy_above_hull_meV_per_atom": 62, "magnetic_order": "antiferromagnetic"}, "notes_on_the_results": {"notes": ["Every transition is moved up by 0.90 eV, which makes the least direct gap 3.03 eV, as in HSE06. That is also its band gap.", "The transition across r²SCAN+U+rVV10's least direct gap is weak: its Kane energy 2|p|²/m is 0.01 eV, as a mean over polarisations. The first transition at that point whose mean Kane energy is 1 eV or more lies 2.42 eV higher.", "Some polarisation reaches 1 per μm at 3.19 eV, and at 3.50 eV all of them do, a spread of 0.31 eV. The first polarisation lies along b and the last at 9° from c, 90° apart.", "Up to 10 eV, the mean ε₂, smoothed by 0.1 eV, has peaks of 1.9 at 3.9 eV, 2.1 at 5.4 eV and 4.3 at 7.9 eV.", "Sunlight (AM1.5G) offers 1.7 mA/cm² above the band gap of 3.03 eV, of which a film 500 nm thick on a mirror, with no reflection at its front, absorbs 1.2. With only the radiative loss of a perfect absorber with that gap, a film's efficiency would be 2.9%.", "The remaining notes are on the crystal's structure and ground state.", "The crystal's relaxation began in space group P-1 with 12 atoms in the primitive cell, and ended within 0.03 Å of the higher symmetry of space group P2/m."]}, "run_times": {"this_property": ["HSE06 single point with band energies (24 atoms, 12 k-points, bands at 8 k-points, spin-polarised): 70 s on 32 vCPUs (Intel Xeon).", "r²SCAN+U+rVV10 single point with independent-particle optics (24 atoms, 48 k-points, 24-point k-mesh for the optics, 272 bands, k·p interpolation between the k-points, spin-polarised): 3.0 min on 16 vCPUs (Intel Xeon).", "r²SCAN+U+rVV10 single point with independent-particle optics (24 atoms, 48 k-points, 1 k-point for the optics, 79 empty bands, spin-polarised): 56 s on 16 vCPUs (AMD EPYC).", "Together these used 1.7 vCPU-hours."]}}